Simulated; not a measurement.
{"formula": "WO3", "space_group": "P2_1/c", "property": "relaxed structure and ground state", "method": {"name": "optB86b-vdW", "program": "VASP 6.6.1", "in_general": "The crystal is relaxed with density functional theory in VASP, a plane-wave PAW code, using optB86b-vdW, a nonlocal van der Waals functional, with spin. DFT starts from a learned potential's guess (PET-MAD or PET-OMat) where that lies near the starting structure, and from the starting structure too where the guess goes far. A few collinear magnetic orders are tried wherever a moment survives, and the relaxation keeps the starting symmetry unless such an order lowers it. All this is at 0 K, for perfectly ordered crystals, without zero-point energy, spin–orbit coupling or a Hubbard U. VASP gives the energies, forces and stresses, and our own optimiser moves the atoms and the cell, with the stress corrected for the finite cutoff."}, "values": {"volume_Å3_per_atom": 13.1, "density_g_per_cm3": 7.35, "formation_energy_eV_per_atom": -2.279, "band_gap_eV": 1.81, "least_direct_gap_eV": 1.81, "magnetic_order": "none"}, "structure": {"cell": {"a": 7.45, "b": 7.405, "c": 10.502, "beta": 133.65}, "sites": [["W", "4e", 0.046, 0.0156, 0.2786], ["W", "4e", 0.4857, 0.5095, 0.7183], ["O", "4e", 0.0193, 0.2455, 0.7203], ["O", "4e", 0.2075, 0.0355, 0.9949], ["O", "4e", 0.2187, 0.0425, 0.507], ["O", "4e", 0.284, 0.5433, 0.2894], ["O", "4e", 0.2938, 0.5421, 0.7904], ["O", "4e", 0.4927, 0.7447, 0.2051]], "relaxed_in": "optB86b-vdW", "starting_structure": "a measured one from the Crystallography Open Database", "before_relaxation": {"space_group": "P2_1/c", "cell": {"a": 7.306, "b": 7.54, "c": 10.527, "beta": 133.06}, "sites": [["W", "4e", 0.0269, 0.0353, 0.2807], ["W", "4e", 0.4606, 0.5269, 0.7141], ["O", "4e", 0.0219, 0.2432, 0.7318], ["O", "4e", 0.2088, 0.016, 0.9944], ["O", "4e", 0.2219, 0.0383, 0.5046], ["O", "4e", 0.2813, 0.5364, 0.2839], ["O", "4e", 0.2919, 0.535, 0.7894], ["O", "4e", 0.4992, 0.7395, 0.2152]]}}, "measured": ["Measured at an unlisted temperature: a = 7.306 Å, b = 7.540 Å, c = 10.527 Å and β = 133.06° (Loopstra and Rietveld, Acta Crystallographica B 25, 1420, 1969; COD 2106382). The relaxed volume is 1.1% smaller. In the measured cell, the relaxed fractional coordinates put every atom within 0.22 Å of its measured place."], "notes_on_the_results": {"notes": ["Relaxed WO₃: space group P2_1/c, 32 atoms in the primitive cell, 13.10 Å³ per atom, 7.35 g/cm³", "Neighbours: W1 and W2 have 6 O at 1.79 to 2.11 Å [WO₆ octahedron, uneven bonds, angles 79 to 100°]. O1 and O6 have 2 W at 1.83 to 2.01 Å (154° apart). O2, O3, O4 and O5 have 2 W (1 at 1.79 to 1.81 and 1 at 2.04 to 2.11 Å) (152 to 158° apart). The shortest W–W distance is 3.74 Å.", "DFT ends in this structure both from the starting structure and from a learned potential's guess.", "Formation energy: −2.279 eV per atom, from bcc W (space group Im-3m) and O₂ molecules.", "Magnetism: no moments survive from a start with parallel spins.", "Band gap (optB86b-vdW): 1.81 eV, direct, at Γ. The valence bands are as high at a point near k = (0.21, 0.04, −0.25), to within 0.01 eV. Here k is in the reciprocal axes of the conventional cell."]}, "run_times": {"this_calculation": ["The learned potential PET-MAD, first guess at the structure, which DFT may not use (32 atoms): 19 s on 4 vCPUs (Intel Xeon).", "VASP, optB86b-vdW single point, 3 runs (32 atoms): from 73 s to 6.0 min (both of those: 16 k-points, spin-polarised, light settings) on 32 vCPUs, summing to 12 min.", "The learned potential PET-OMat, finite-difference Hessian to precondition DFT's relaxation, 3 runs (32 atoms): 11 to 14 s each on 4 vCPUs (Intel Xeon), summing to 38 s.", "VASP, optB86b-vdW relaxation, 3 runs (32 atoms): from 12 min (8 k-points, 11 steps) to 22 min (16 k-points, 15 steps) on 32 vCPUs, summing to 56 min.", "VASP, optB86b-vdW single point with band energies (32 atoms, 3×3×3 k-mesh, bands at 61 k-points): 8.0 min on 32 vCPUs (AMD EPYC).", "Together these used 40 vCPU-hours."]}}